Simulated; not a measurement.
{"formula": "LaPt4Sn", "space_group": "F-43m", "property": "orbital make-up of the electronic states", "method": {"name": "r²SCAN, with Löwdin's projections of the states", "program": "our DFT code", "known_error": "In our tests on 61 crystals, our DFT code and VASP agreed within 0.05 eV on a centre and 1 point on a share nine times in ten, but another choice of orbitals often changes a share by 10 to 60% of itself, and typically moves a centre by 0.1 eV, or by 0.3 for an early metal's d and 0.7 for a metal's p."}, "notes": ["Our DFT code projects the states on free atoms' orbitals, made orthogonal by Löwdin's method, and our own script averages over energy, so counts and shares are approximate.", "A shell's centre is the mean energy of the middle 80% of its filled states, over all its element's atoms, and its marks are the means around their 10% and 90% points. Its count includes its share of the bonds, so a formally empty shell has one too.", "Energies are from the Fermi level, and states are counted down to −12 eV, or −17 for La 5d, Sn 5s and Sn 5p. A shell may have gaps between its marks, so its centre is a mean and needn't be a level. Weight in a distant band can pull a mark far out, and the centre too.", "Densities of states are of both spins, and are converged to about 5%, except beside narrow peaks and in dips. Those at the Fermi level are averaged over about 0.1 eV, so beside a steep edge they take in its tail.", "The rest of the states lies in shells that aren't named, such as most elements' outer s, or in no orbital, as between the atoms. Most metals' empty p shells aren't projected on, so their neighbours' counts and shares take in part of that weight.", "The d shell of La is wide enough to take in part of the neighbours' states, so its weight in the filled states and at the Fermi level can be too high.", "The f shell of La is empty in the free atom, so its count is mixed in from other states, and its weight in the filled states and at the Fermi level depends much on the projection.", "These states are calculated without spin–orbit coupling, which would split Pt 5d and Sn 5p."], "structure": {"cell": {"a": 7.709}, "sites": [["La", "4a", 0, 0, 0], ["Pt", "16e", 0.6245, 0.6245, 0.6245], ["Sn", "4c", 0.25, 0.25, 0.25]], "relaxed_in": "r²SCAN", "starting_structure": "a calculated one from the Alexandria database"}, "values": {"filled_shells": {"La 5d": {"electrons_per_atom": 2.2, "centre_eV": -3.7, "lower_mark_eV": -7.0, "upper_mark_eV": -1.0}, "La 4f": {"electrons_per_atom": 0.3, "centre_eV": -2.2, "lower_mark_eV": -5.0, "upper_mark_eV": -0.2}, "Pt 5d": {"electrons_per_atom": 8.9, "centre_eV": -3.38, "lower_mark_eV": -5.6, "upper_mark_eV": -1.4}, "Sn 5s": {"electrons_per_atom": 1.6, "centre_eV": -7.2, "lower_mark_eV": -9.2, "upper_mark_eV": -1.6}, "Sn 5p": {"electrons_per_atom": 2.4, "centre_eV": -3.82, "lower_mark_eV": -7.3, "upper_mark_eV": -0.3}}, "states_at_the_fermi_level_per_eV_per_atom": 0.65, "mean_states_per_eV_per_atom_in_ranges_from_the_fermi_level": {"−1.5 to 0 eV": 0.66, "−0.3 to 0 eV": 0.66, "0 to 0.3 eV": 0.4, "0 to 1.5 eV": 0.49}, "shares_at_the_fermi_level_percent": {"Pt 5d": 40, "Sn 5p": 29, "La 5d": 11, "La 4f": 4, "the rest": 16}, "states_at_the_fermi_level_per_eV_per_atom_of_its_element": {"La 5d": 0.42, "La 4f": 0.14, "Pt 5d": 0.39, "Sn 5s": 0.016, "Sn 5p": 1.14}}, "ground_state": {"method": "r²SCAN", "program": "our DFT code", "energy_above_hull_meV_per_atom": 99, "magnetic_order": "none"}, "notes_on_the_results": {"notes": ["Within 1.5 eV of the Fermi level the density of states, per eV and atom and averaged over about 0.1 eV, is highest (1.87) at −1.45 eV. Within 1.5 eV of the Fermi level it is lowest (0.19) at +0.35 eV."]}, "run_times": {"this_property": ["Our DFT code, r²SCAN single point with density of states (6 atoms, 8×8×8 k-mesh, 15×15×15 k-mesh for the density of states): 37 s on 4 vCPUs (AMD EPYC)."]}}